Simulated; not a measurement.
{"material": "amorphous As₄₅Ge₂₅Se₃₀", "nominal_atomic_percent": {"As": 45.0, "Ge": 25.0, "Se": 30.0}, "how_its_cells_were_made": "A learned potential (a NEP) cooled 6 melts of about 99 atoms (starting temperature 1200 K) at 0.7 K/ps, under 0.3 GPa, and another, PET-MAD, annealed them. VASP, in r²SCAN+rVV10 without spin, then relaxed each glass's atoms and volume at 0 K. The melts were cooled under a load, which was chosen to bring six trial glasses near their measured densities. So fast a quench leaves more disorder than a real glass has, and the composition may really crystallise or unmix.", "cell": "Number 2 of 6. One cell's values scatter about the glass's.", "atoms_in_the_cell": {"As": 44, "Ge": 25, "Se": 30}, "structure": {"method": "A learned potential's quench, last relaxed in r²SCAN+rVV10 by our DFT code.", "cubic_cell_side_angstrom": 13.826, "positions_angstrom": {"As": [[0.13, 6.18, 4.52], [10.11, 0.6, 11.98], [0.58, 2.18, 1.85], [12.36, 8.16, 10.72], [0.88, 6.49, 6.84], [4.82, 7.72, 2.39], [11.55, 4.74, 7.97], [8.91, 10.18, 1.17], [6.02, 8.36, 4.48], [8.85, 12.6, 1.46], [10.68, 2.52, 8.63], [8.81, 10.85, 5.28], [4.81, 2.68, 12.55], [0.2, 4.36, 7.99], [2.83, 1.67, 11.42], [1.87, 7.79, 3.63], [10.97, 3.02, 1.31], [8.96, 1.28, 4.97], [13.14, 8.05, 7.94], [4.92, 9.34, 10.41], [9.52, 10.49, 10.63], [7.95, 3.05, 3.55], [10.94, 8.41, 6.88], [11.54, 11.4, 9.55], [3.57, 0.99, 6.51], [0.66, 2.72, 12.08], [8.03, 3.92, 11.33], [10.63, 12.63, 7.63], [7.2, 1.16, 6.69], [0.27, 0.8, 13.61], [4.12, 10.94, 6.62], [10.74, 9.22, 12.4], [8.71, 2.11, 1.36], [5.03, 13.38, 9.54], [6.04, 3.38, 6.73], [1.42, 0.73, 5.31], [3.17, 12.8, 7.94], [11.16, 10.78, 6.02], [0.49, 10.2, 7.52], [0.31, 7.01, 12.01], [2.62, 9.02, 7.03], [8.89, 6.46, 10.07], [2.52, 1.31, 3.14], [7.53, 8.76, 7.3]], "Ge": [[11.29, 12.92, 1.43], [3.04, 0.09, 0.06], [6.49, 6.55, 7.55], [8.4, 12.88, 3.89], [5.5, 0.64, 4.98], [11.31, 5.95, 10.17], [6.96, 6.8, 1.33], [12.53, 10.54, 3.17], [12.93, 1.39, 9.15], [0.86, 4.15, 0.34], [6.63, 10.08, 0.26], [9.45, 8.64, 8.9], [5.36, 3.41, 9.15], [4.69, 11.62, 11.3], [11.64, 1.06, 0.02], [1.25, 7.12, 1.34], [2.7, 8.93, 9.5], [9.26, 9.24, 3.45], [12.24, 1.97, 3.09], [9.03, 7.46, 12.3], [10.19, 2.86, 10.97], [5.8, 10.2, 8.29], [6.53, 1.97, 10.86], [8.12, 4.02, 13.74], [0.5, 3.06, 5.82]], "Se": [[11.44, 8.31, 3.26], [2.83, 11.76, 12.7], [11.66, 4.45, 12.01], [12.11, 13.47, 3.64], [5.37, 0.83, 0.11], [9.47, 6.06, 0.42], [8.0, 4.75, 7.08], [2.03, 6.78, 10.36], [12.82, 13.57, 7.32], [5.27, 5.86, 9.46], [6.01, 4.69, 0.78], [4.53, 9.86, 1.36], [12.09, 3.33, 4.99], [2.81, 5.44, 0.6], [8.12, 7.2, 3.99], [12.63, 11.13, 0.73], [0.97, 9.97, 3.95], [2.56, 12.94, 2.3], [1.08, 10.62, 9.88], [13.11, 5.73, 1.23], [1.06, 8.77, 13.46], [1.8, 4.44, 4.33], [6.96, 12.22, 8.71], [6.67, 7.94, 12.85], [6.74, 11.86, 12.55], [6.02, 12.49, 3.8], [5.62, 2.49, 3.42], [2.99, 2.96, 9.35], [12.08, 13.42, 10.9], [4.95, 6.57, 5.69]]}}, "density": {"method": "The volume that VASP's r²SCAN+rVV10 gave after the learned potential's quench.", "known_error": "It was about 4% under the measured density in 32 chalcogenide glasses and films.", "g_per_cm3": 4.7}, "thermal_conductivity": {"method": "Calculated by the harmonic theory of Allen and Feldman, in r²SCAN+rVV10 without spin, by our plane-wave PAW DFT code. That relaxed the cell's atoms again at its volume, to 0.003 eV/Å, and found its force constants by perturbation theory, at 300 eV and Γ. They were interpolated to 4×4×4 wavevectors. The long-ranged forces of the Born charges are left out in this cell, where the filled and empty levels at that k-point, which may be a defect's, lie within 0.5 eV, and the levels there are smeared by 0.05 eV. A mode's diffusivity sums its couplings to the others by the heat flux, and we gave that sum's delta function a Gaussian's standard deviation of 0.46 meV, which is four spacings of the lower half of the modes. The modes have Bose–Einstein statistics, and the structure is frozen at every temperature. Anharmonicity, the long free paths of sound waves, any electrons' heat and a film's interfaces are left out.", "known_error": "It usually reads low, and it failed its check on changes. For about 35 chalcogenide glasses and films at room temperature, it gave a median of about 0.75 of the measured value, and 0.6 to 1.15 for eight in ten. Most bulk selenides read about 0.7, as did Ge₂Sb₂Te₅, the best-measured film, while one laboratory's films and two Te-rich glasses mostly read high. It followed the changes among bulk Ge–Ga–Se glasses, but among like tellurides it did worse than assuming none. Other temperatures are unchecked, and many such glasses soften or crystallise below 600 K.", "at_300_k_w_per_m_k": 0.188, "along_x_y_and_z_at_300_k_w_per_m_k": [0.175, 0.184, 0.205], "by_temperature_w_per_m_k": {"100 K": 0.167, "150 K": 0.179, "200 K": 0.184, "250 K": 0.186, "300 K": 0.188, "400 K": 0.189, "500 K": 0.19, "600 K": 0.191}}, "run_times": ["r²SCAN+rVV10 relaxation, perturbation theory and Allen–Feldman sums in our DFT code (99 atoms): 795 s on 16 vCPUs (AMD EPYC)."]}